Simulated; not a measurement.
{"fragment": "HCOOH", "formula": "CH2O2", "covered_by": "(Cp)*, 2 in the cell, or 1.3 a nm²", "abbreviations": {"Cp": "cyclopentadienyl, C5H5"}, "face": "Rh(111)", "about": "Part of a network of reactions for the thermal atomic layer deposition of Rh on itself. The slab was cut from the crystal at rev-vdW-DF2's lattice (a = 3.811 Å), and is 6.6 Å thick, with its lowest 50% of atoms held. In rev-vdW-DF2's tests of this slab with Cl, CO and an adatom, a finer k-mesh than the energies' moved an energy of adsorption by up to 0.01 eV (0.6%), a wider cell (where the site was the same) by 0.04 eV (2.1%), and more held layers by 0.06 eV (3.0%), where the percentages are of those energies' mean size. The clean slab has no moment in rev-vdW-DF2, but r²SCAN+rVV10 has a magnetic state that is 3 meV an atom lower, which isn't used.", "method": "Plane-wave PAW DFT in our DFT code. rev-vdW-DF2 made the structures and vibrations, from starts that learned potentials proposed, and r²SCAN+rVV10, optB88-vdW and RPBE are single points on those structures. optB88-vdW is close kin to rev-vdW-DF2, so their agreement shows little. RPBE has no dispersion, so it binds large fragments too weakly, to the slab and to each other. A star marks what is adsorbed. Energies are electronic, with no zero-point energy unless they say so. PET-MAD ran with D3 dispersion. The slab is Rh100, with its lowest 50 atoms held, in a cell of 1.57 nm² by 25 Å, with a dipole correction. Its k-mesh is 2×2 shifted for structures and 3×3 for energies, which are extrapolated from a Gaussian smearing of 0.2 eV. Each energy had a search for lower electronic states. rev-vdW-DF2's also tested for a magnet, and the other methods have spin only where it found one. In a bond or a structure the slab's atoms are marked (s) and the layer's (l), and z is from the slab's highest atom under the layer alone. Atoms count as bonded within 1.22 times the sum of their covalent radii plus 0.1 Å, and hollows of different stacking aren't told apart. Wavenumbers are with the slab held still, so by the reduced mass the stretch of a bond to one of its atoms is too low, by up to about half where that atom is much the lighter. The layer is held still too, so the stretch of a heavy atom's bond to one of its light atoms can be several times too low. The layer's copies are spectators, and whatever the equation names is added to them. Every structure has that same count, which stay whole on the slab but are arranged anew, and its energy is taken against the layer alone, as its own search arranged it, which needn't be the lowest way. What is added can squeeze the spectators into the rest of a small cell, which can cost more than on a wide face at this coverage. Only a metal atom that is added, bare or in a complex, may bond to spectators, and not if one of its ligands is their like. Any other bond to one counts as another species, and so as another step. Whether such a layer would form, or last at a process's temperature, isn't tested here.", "the_layer_alone_in_rev-vdW-DF2": {"copies_by_their_bonds": {"C to 1 Rh (×5)": 2}}, "known_errors": ["Against 9 binding energies of H, O and small molecules on Ru, Rh and Ir, derived from measurements, the mean absolute error was 0.33 eV (29% of the mean size) in rev-vdW-DF2, 0.49 (43%) in r²SCAN+rVV10, 0.33 (29%) in optB88-vdW and 0.29 (25%) in RPBE. In rev-vdW-DF2, all of them were too strong. RPBE's error is mostly that of NH₃ and two alkanes, which it binds too weakly or not at all. In rev-vdW-DF2, 7 differences between them of over 0.2 eV (0.61 on average) were 25% off, and 100% had the right sign. So rev-vdW-DF2 missed our pass mark (0.2 eV and 25%, with differences under 50% off and 85% right in sign). Trends between faces are barely tested. No measured case had a halogen, a precursor or a large ligand, or was on Mo or a compound.", "That check is of clean faces. Among spectators only two values were checked, water's binding among O on Ru and CO's barrier to burning among O on Rh (with 0.44 of a layer, against the measured 0.5), and the mean absolute error was 0.18 eV (20% of the mean size) in rev-vdW-DF2, 0.33 (37%) in r²SCAN+rVV10, 0.18 (21%) in optB88-vdW and 0.27 (30%) in RPBE. These are too few for a pass.", "A lower arrangement may exist. A fragment that is no step's reactant has seldom had such a start.", "Of 161 random states and tops on covered faces, a search twice as long from another seed found one lower by over 0.1 eV for 29 (18%), by 1.12 eV at most, and only a higher one for 25. It found one for 1 of the 2 that had none.", "In 14 random cases with no spin in the narrower cells, VASP's r²SCAN+rVV10 gave the saddles' heights over their two ends within 0.008 eV of this program's on average (1.0% of their mean size), and 0.04 eV at worst."], "search": "The learned potential PET-MAD relaxed 73 starts, and then 32 changes to the lowest. Some were set aside, as it broke up (4 starts). Another learned potential relaxed the lowest again. DFT relaxed 4 of the proposed structures.", "reaction": "HCOOH(g) → HCOOH*", "its_energy_eV": {"covered": {"rev-vdW-DF2": -0.68, "r²SCAN+rVV10": -0.87, "optB88-vdW": -0.73, "RPBE": -0.03, "range": "0.84 eV, 145% of their mean size (0.19 eV without RPBE)", "signs": "too near zero to tell"}, "clean": {"rev-vdW-DF2": -0.74, "r²SCAN+rVV10": -0.93, "optB88-vdW": -0.77, "RPBE": -0.09}}, "rise_from_the_clean_face_eV": {"rev-vdW-DF2": 0.06, "r²SCAN+rVV10": 0.06, "optB88-vdW": 0.04, "RPBE": 0.06, "range": "0.02 eV, of values near zero (0.02 eV without RPBE)", "signs": "agree"}, "in_rev-vdW-DF2": {"bonded": "O to 1 Rh", "bonded_on_the_clean_face": "O to 1 Rh", "bonds_to_the_slab_Å": {"O1–Rh(s)": [2.19]}, "own_bonds_Å": {"O1–C2": 1.24, "C2–H3": 1.1, "C2–O4": 1.31, "O4–H5": 1.03}, "bader_charge_e": -0.05, "bader_charges_e": {"O1": -1.12, "C2": 1.57, "H3": 0.08, "O4": -1.11, "H5": 0.52}, "work_function_eV": {"the_layer_alone": 4.38, "with_it": 4.09}, "wavenumbers_cm-1": "55 66 85 147 223 252 658 694 969 1151 1292 1351 1598 2659 2982", "to_the_nearest_spectators_Å": ["O1–H(l) 3.06", "O1–H(l) 4.15"], "structure_Å": "O1 0.00 0.00 2.11; C2 0.76 0.43 2.99; H3 0.50 0.29 4.05; O4 1.89 1.07 2.82; H5 2.08 1.18 1.81; Rh(s) 0.26 0.14 -0.07; H(l) -2.65 -1.49 2.42; H(l) 0.27 -4.12 2.49"}, "notes": ["Some of the clean face's values are from a cell of another width."], "doubts": ["Some of these results are doubtful; see the notes after them."], "notes_on_the_results": {"doubts": ["In rev-vdW-DF2 1 of 5 starts of HCOOH* on the clean face didn't stay as they were. The lowest of those became COOH* + H*, 0.43 eV below the given state, which may be short-lived."]}, "run_times": ["a search for a fragment's layers with the learned potential PET-MAD (160 atoms): 1,438 s on 16 vCPUs (AMD EPYC).", "anneals by molecular dynamics, and relaxations with a learned potential, and not DFT (120 atoms): 133 s on one shared H100.", "relaxations with a learned potential, and not DFT, 2 runs (120 to 125 atoms): 1 to 2 s each on one shared H100.", "rev-vdW-DF2 relaxation of a slab in our DFT code, 8 runs (120 to 125 atoms): 124 to 1,192 s each on 16 vCPUs (AMD EPYC, Intel Xeon).", "rev-vdW-DF2 single point on a slab in our DFT code, with a search for lower electronic states, 3 runs (120 to 125 atoms): 139 to 908 s each on 16 vCPUs (AMD EPYC, Intel Xeon).", "a search for a fragment's poses with the learned potential PET-MAD (105 atoms): 525 s on 16 vCPUs (AMD EPYC).", "a search for a fragment's poses among spectators with the learned potential PET-MAD (125 atoms): 620 s on 16 vCPUs (AMD EPYC).", "r²SCAN+rVV10 single point on a slab in our DFT code, with a search for lower electronic states, 2 runs (120 to 125 atoms): 460 to 1,200 s each on 16 vCPUs (AMD EPYC, Intel Xeon).", "optB88-vdW single point on a slab in our DFT code, with a search for lower electronic states, 2 runs (120 to 125 atoms): 134 to 212 s each on 16 vCPUs (AMD EPYC, Intel Xeon).", "RPBE single point on a slab in our DFT code, with a search for lower electronic states, 2 runs (120 to 125 atoms): 77 to 84 s each on 16 vCPUs (AMD EPYC).", "rev-vdW-DF2 force constants of an adsorbate by finite differences in our DFT code (125 atoms): 1,042 s on 16 vCPUs (AMD EPYC)."]}